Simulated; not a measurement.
{"formula": "La2Bi7O14", "space_group": "P1", "property": "magnetic ground state among collinear orders", "method": {"name": "r²SCAN", "program": "dft", "known_error": "On insulators without a U in our tests, it told rightly whether a magnet has a net moment or is an antiferromagnet in 124 of 135, missed measured ordered moments by 0.4 μB on average, and gave an order to 9 of 22 that really have none."}, "notes": ["The moments are spins alone, and a site's is that within a sphere whose radius is about 0.4 of its atom's shortest bond.", "A label such as Bi3 counts that element's sites, in the structure's order.", "The values with spin–orbit coupling rest on a further run, with no atom moved and the spins started along c. All the others leave it out.", "The ground state's band edges weren't searched for again with spin–orbit coupling, so its gap with that may be too wide. The ground state's two gaps alone don't show whether spin–orbit coupling has inverted the bands."], "caution": "Some of these results are doubtful; see the notes after them.", "structure": {"cell": {"a": 6.978, "b": 7.12, "c": 10.106, "alpha": 71.83, "beta": 73.36, "gamma": 61.5}, "sites": [["La", "1a", 0, 0, 0], ["La", "1a", 0.3181, 0.3426, 0.0216], ["Bi", "1a", 0.1513, 0.7918, 0.6845], ["Bi", "1a", 0.3056, 0.5228, 0.3387], ["Bi", "1a", 0.4374, 0.0826, 0.7006], ["Bi", "1a", 0.5931, 0.8705, 0.352], ["Bi", "1a", 0.6351, 0.7023, 0.0405], ["Bi", "1a", 0.7269, 0.3727, 0.6939], ["Bi", "1a", 0.9346, 0.2378, 0.3361], ["O", "1a", 0.0131, 0.2118, 0.1278], ["O", "1a", 0.076, 0.694, 0.9095], ["O", "1a", 0.0911, 0.1083, 0.7369], ["O", "1a", 0.1031, 0.4396, 0.2558], ["O", "1a", 0.2622, 0.9426, 0.3945], ["O", "1a", 0.3323, 0.6574, 0.1166], ["O", "1a", 0.3818, 0.4074, 0.7266], ["O", "1a", 0.3832, 0.0126, 0.9217], ["O", "1a", 0.5456, 0.1983, 0.3532], ["O", "1a", 0.4939, 0.7645, 0.6762], ["O", "1a", 0.6282, 0.9641, 0.1232], ["O", "1a", 0.6269, 0.5683, 0.275], ["O", "1a", 0.6836, 0.3322, 0.9094], ["O", "1a", 0.7664, 0.0394, 0.6925]], "relaxed_in": "r²SCAN", "starting_structure": "a calculated one from the Alexandria database"}, "values": {"magnetic_order": "antiferromagnetic", "kind_of_order_is_decided_in_this_method": true, "net_moment_μB_per_formula_unit": 0.0, "site_moments_μB": {"Bi3": [0.07, -0.07], "O3": [0.13, -0.13], "O7": [0.15, -0.15], "O9": [0.04, -0.04], "O10": [0.17, -0.17], "O14": [0.15, -0.15]}, "with_spin_orbit": {"sizes_of_spin_moments_μB": {"O": {"from": 0.0, "to": 0.17}}}, "without_it_on_the_same_k_points": {"sizes_of_spin_moments_μB": {"O": {"from": 0.0, "to": 0.17}}}, "list_of_orders": [{"order": "the ground state's order (spins opposed in all of the O14–O3 pairs at 2.72 Å, none of the O10–O7 pairs at 2.86 Å and none of the O14–O3 pairs at 9.16 Å)", "energy_meV_per_magnetic_atom": -1.5}, {"order": "spins opposed in all of the O14–O3 pairs at 2.72 Å, none of the O10–O7 pairs at 2.86 Å and all of the O14–O3 pairs at 9.16 Å", "energy_meV_per_magnetic_atom": -1.5}, {"order": "spins opposed in none of the O14–O3 pairs at 2.72 Å, all of the O10–O7 pairs at 2.86 Å and all of the O14–O3 pairs at 9.16 Å", "energy_meV_per_magnetic_atom": -0.9}, {"order": "parallel spins", "energy_meV_per_magnetic_atom": 0}]}, "ground_state": {"method": "r²SCAN", "program": "dft", "energy_above_hull_meV_per_atom": 66}, "notes_on_the_results": {"notes": ["By their coarse meshes of k-points, the list's energies can be several meV off.", "The crystal's relaxation moved far from the starting structure.", "Learned potentials relaxed some other structures of this formula and put them higher, and DFT didn't calculate them, so one may still be lower.", "Spins are opposed in all of the O14–O3 pairs at 2.71 Å and in none of the O14–O7 pairs at 2.74 Å. The spins form (101) layers 1.7 to 2.0 Å apart, three up and three down.", "This is the lowest state found from 34 collinear starts. The list's distances and energies, per magnetic atom, are from rougher runs with fewer k-points, on the structure relaxed from parallel spins. With the two compared states relaxed and with the full k-points, this state lies 1.7 meV per magnetic atom below parallel spins. The list leaves out further states, from −0.9 up. The atoms that count as magnetic here are 2/7 of the O.", "In r²SCAN, a gap as narrow as this crystal's is often half the real one, or less."]}}